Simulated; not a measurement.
{"formula": "LaNi4Cu", "space_group": "Cmmm", "property": "magnetic ground state among collinear orders", "method": {"name": "r²SCAN", "program": "dft", "known_error": "On metals of V to Ni other than oxides and halides in our tests, it told rightly whether a magnet has a net moment or is an antiferromagnet in 82 of 96, made strong magnets' net moments 14% too large on average, and gave moments to 13 of 22 that have no magnetic order. Its competing phases and elements may have used any of our builds. Put on one zero, their energies agreed within 0.13 meV per atom in nine of ten, but about one magnetic run in fifty ended in another state."}, "notes": ["The moments are spins alone, and a site's is that within a sphere whose radius is about 0.4 of its atom's shortest bond.", "A label such as Ni1 counts that element's sites, in the structure's order.", "Moments that are too large can reverse the polarisation's sign, as they do in iron.", "In our tests r²SCAN made most magnetic metals' net moments too large, a few by over half. A weak moment can be several times too large, and even a large one may not be real."], "caution": "Some of these results are doubtful; see the notes after them.", "structure": {"cell": {"a": 4.925, "b": 8.687, "c": 3.98}, "sites": [["La", "2a", 0, 0, 0], ["Ni", "4f", 0.25, 0.25, 0.5], ["Ni", "4i", 0, 0.3229, 0], ["Cu", "2c", 0.5, 0, 0.5]], "relaxed_in": "r²SCAN", "starting_structure": "a guess, made by putting other elements into another crystal's structure, and relaxing or resizing it with learned potentials"}, "values": {"magnetic_order": "ferromagnetic", "kind_of_order_is_decided_in_this_method": false, "net_moment_μB_per_formula_unit": 0.61, "magnetisation_T": 0.084, "site_moments_μB": {"La": -0.03, "Ni1": 0.23, "Ni2": 0.17}, "spin_polarisation_at_fermi_level_percent": -30, "list_of_orders": [{"order": "no moments", "energy_meV_per_magnetic_atom": -0.1}, {"order": "parallel spins (0.2 μB on only half of the Ni)", "energy_meV_per_magnetic_atom": 0}]}, "ground_state": {"method": "r²SCAN", "program": "dft", "energy_above_hull_meV_per_atom": 11}, "notes_on_the_results": {"notes": ["By their coarse meshes of k-points, the list's energies can be several meV off.", "The polarisation is averaged over about 0.1 eV, and is negative since it favours the minority spin.", "Another structure of this formula, one from the Materials Project in space group P-6m2, lies 9 meV per atom below the crystal.", "The magnetic order is undecided, since the lowest states are too close to rank with confidence. One of them has no moments, and the values are for another. DFT often gives a metal weak moments that the real one lacks, so this one's may not be real.", "This is the lowest state found from ten collinear starts. The list's distances and energies, per Ni, are from rougher runs with fewer k-points, on the structure relaxed from parallel spins. With the full k-points, and relaxed only where that promised a gain, the best other state lies 0.3 meV per Ni higher."]}}